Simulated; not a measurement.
{"subject": "Diffusion of one Os adatom on Mo(110)", "series": ["Adatoms on Mo(110), in which the adatom changes", "Os adatoms on metals' bcc (110) faces, in which the substrate's metal changes"], "substrate": "The cell has Mo₆₄ and one adatom, in 10.89 × 10.89 Å at 109°, and is 22.2 Å high. It was cut from the bcc crystal (a = 3.143 Å in r²SCAN+rVV10), with close-packed rows along x, and its lowest 32 atoms are held. The clean slab was relaxed in each semilocal method, also from one random shake, which found nothing lower by over 0.02 eV. No other reconstruction was tried, whatever the real face does.", "method": {"r²SCAN+rVV10": "Plane-wave PAW in the DFT code, with a cutoff of 570 eV (the middle of a smooth one), 3 × 3 k-points centred on Γ, Gaussian smearing of 0.15 eV extrapolated to zero, and a dipole correction. Sites and saddles were run without spin, unless a test of each found a lower magnetic state. Each site and saddle is converged to 0.03 eV/Å on DFT's own forces, and each saddle's DFT curvature along its path is negative or nearly zero, unless a doubt says otherwise. Forces had an SCF tolerance of 1e-6 eV an atom, which is looser than the default. Each energy had the default, and the program's search for lower electronic states.", "PBEsol": "Converged in the same way at its own lattice constant (-0.4%), with a cutoff of 420 eV. Its points began at r²SCAN+rVV10's, and it had no search of its own for other sites or paths.", "RPBE": "Converged in the same way at its own lattice constant (+1.0%), with a cutoff of 420 eV. Its points began at r²SCAN+rVV10's, and it had no search of its own for other sites or paths.", "search": "The learned potential PET-MAD-S v1.6.0 and then PET-OMAD-S v1.0.0, corrected to this case's 10 r²SCAN+rVV10 points, proposed the structures. From 6 unlike places it found 1 site and traced 2 paths between sites, and 2 exchanges with one surface atom, of which DFT followed the lowest if it came within about 0.6 eV of the hops. Every energy here is DFT's, but which sites a saddle joins, and the stability of each point in other directions, rest on that corrected potential. An exchange that DFT didn't follow can still end far below the adatom's lowest site.", "left_out": "The energies have no zero-point or thermal part, and no spin–orbit coupling. The cell is neutral, and the surface has no defects but those named."}, "known_errors": ["Against 87 measured barriers on flat faces, mostly of metals, r²SCAN+rVV10's median error is 26% (0.08 eV), more often too high than too low, which misses our mark of 20%. Between cases that share an adatom or a substrate and differ by over 0.1 eV, it has the right order in 169 of 186 pairs, with a mean error of 47% of the mean difference. The measurements have errors too, and those of different laboratories sometimes differ severalfold. On the 67 that all three have, the median errors are 25% in r²SCAN+rVV10, 26% in PBEsol and 19% in RPBE.", "Against 26 measured adsorption energies of metal atoms, nearly all on metals, r²SCAN+rVV10's median error is 26% (0.53 eV; always guessing the measured median gives 15%), and it binds too strongly in 21. That misses our mark of 10%.", "A harder search from other starts, begun on another potential, was made for 24 random cases of this sort. It changed none of 31 barriers by over 0.03 eV, and 2 more had a value in only one of the searches. Rearranged structures are only met by chance, and it met one over 0.1 eV below the usual search's lowest in 1 of those cases. In one its lowest site was 1.6 eV (20%) higher.", "In 15 random cases on flat metals, two more layers with a finer k-mesh and more vacuum changed barriers by a mean of 0.01 eV (2% of their mean size) and at most 0.03 eV, and adsorption energies by a mean of 0.04 eV (1% or less of their mean size) and at most 0.14 eV. In 1 case the larger cell gave no barrier. In one more the two cells' lowest sites were unlike structures, 2.8 eV apart.", "In 11 random cases on flat metals, a wider cell changed barriers by a mean of 0.01 eV (3% of their mean size) and at most 0.07 eV, and adsorption energies by a mean of 0.04 eV (1% of their mean size) and at most 0.11 eV. In one more the two cells' lowest sites were unlike structures, 1.1 eV apart."], "meanings": "An adsorption energy is from the clean slab and the free atom, and is negative where the atom binds. A barrier for hopping is the highest saddle on the lowest route that was found from the adatom's lowest site to a copy of it, less that site's energy. A structure counts as rearranged, and not as a site, if an atom of the slab has left its place, or if the adatom lies over 2 Å below where it would touch the slab from above (by covalent radii).", "energies_eV": {"barrier for hopping, in the easiest direction": {"r²SCAN+rVV10": 0.848, "PBEsol": 0.87, "RPBE": 0.798}, "adsorption energy": {"r²SCAN+rVV10": -7.424, "PBEsol": -8.272, "RPBE": -6.781}}, "agreement_between_methods": ["The barrier for hopping spans 0.072 eV among these 3 methods, or 9% of their mean size.", "The adsorption energy spans 1.491 eV among these 3 methods, or 20% of their mean size.", "They agree on the sign of each energy that more than one of them gives."], "rates_per_second": {"about": "At 25, 100, 250 and 400 °C, for crossing one copy of that saddle from the site that its barrier counts from, by transition-state theory with no tunnelling or recrossing. Every method takes r²SCAN+rVV10's prefactors, which treat the adatom alone, on a held slab, as a quantum harmonic oscillator. The prefactors haven't been checked against measurements, and an error of 0.1 eV in a barrier changes a rate 49-fold at 25 °C and 5.6-fold at 400 °C.", "hopping, in the easiest direction": {"prefactor": "1.3e12, 1.3e12, 1.3e12, 1.3e12 (from vibrations of 1.4, 3.1 and 5.4 THz at the site, and 3.2 and 5.5 THz across the saddle)", "r²SCAN+rVV10": "6.1e-3, 4.6e0, 8.9e3, 5.9e5", "PBEsol": "2.6e-3, 2.3e0, 5.5e3, 4.0e5", "RPBE": "4.3e-2, 2.2e1, 2.7e4, 1.4e6", "fastest_over_slowest": "16, 9.4, 4.9, 3.5"}}, "routes_in_r²SCAN+rVV10": {"barrier for hopping, in the easiest direction": "Routes of this height span the whole plane. On the corrected potential one of them has 1 move, of 2.7 Å, and advances by (0.9, -2.6) Å."}, "sites_and_saddles_in_r²SCAN+rVV10": {"lowest site": {"place": "a long bridge (the lattice's own site)", "nearest_neighbours_A": "2 Mo at 2.37, 2 Mo at 2.77", "height_over_the_clean_slab's_outermost_atom_A": 1.77, "most_displaced_atom_of_the_slab": "Mo, by 0.09 Å", "adatom's_Bader_charge_e": -0.78, "adatom's_Hirshfeld_moment_muB": 0.0, "change_in_the_work_function_eV": -0.25, "atoms_around_the_adatom_A": "Os 0.00 0.00 0.00; Mo -0.94 -1.33 -1.72; Mo 0.94 1.33 -1.72; Mo -1.80 1.27 -1.68; Mo 1.80 -1.27 -1.68; Mo 0.00 0.00 -3.91"}, "saddle of the hop": {"energy_over_the_lowest_site_eV": 0.848, "place": "a short bridge", "nearest_neighbours_A": "2 Mo at 2.32", "height_over_the_clean_slab's_outermost_atom_A": 1.79, "most_displaced_atom_of_the_slab": "Mo, by 0.14 Å", "adatom's_Bader_charge_e": -0.74, "adatom's_Hirshfeld_moment_muB": 0.0, "change_in_the_work_function_eV": -0.21, "adatom's_rough_share_of_the_motion_along_the_path": 0.93, "atoms_around_the_adatom_A": "Os 0.00 0.00 0.00; Mo -1.50 0.00 -1.78; Mo 1.50 0.00 -1.78; Mo 0.42 2.51 -1.70; Mo -0.42 -2.51 -1.70; Mo -2.30 2.57 -1.75; Mo 2.30 -2.57 -1.75; Mo -0.44 1.29 -3.92; Mo 0.44 -1.29 -3.92"}}, "clean_surface": {"work_function_eV": {"r²SCAN+rVV10": 4.75, "PBEsol": 4.72, "RPBE": 4.43}, "top_layer's_d_band_centre_from_the_Fermi_level_eV": {"r²SCAN+rVV10": {"Mo": -0.22}}}, "free_atom": {"moment_muB": {"r²SCAN+rVV10": 4.0, "PBEsol": 4.0, "RPBE": 4.0}}, "run_times": ["r²SCAN+rVV10 relaxation of a bulk metal in the DFT code (1 atoms): 9 s on 8 vCPUs (AMD EPYC).", "r²SCAN+rVV10 relaxation of a clean slab (64 atoms): 388 s on 16 vCPUs (AMD EPYC).", "search for sites and paths on the learned potential PET-MAD-S v1.6.0 (65 atoms): 105 s on 8 vCPUs (Intel Xeon).", "r²SCAN+rVV10 single points that steer the search in the DFT code, 3 runs (65 atoms): 13 to 21 s each on one H100.", "search for sites and paths on the learned potential PET-OMAD-S v1.0.0, corrected to the DFT points so far, 3 runs (65 atoms): 77 to 258 s each on 8 vCPUs (AMD EPYC, Intel Xeon).", "r²SCAN+rVV10 points that settle a minimum, and its search for lower states, in the DFT code (65 atoms): 43 s on one H100.", "r²SCAN+rVV10 points that settle a saddle, and its search for lower states, in the DFT code (65 atoms): 52 s on one H100.", "r²SCAN+rVV10 single point of a clean slab, with the search for lower states, in the DFT code (64 atoms): 1,102 s on 16 vCPUs (Intel Xeon).", "r²SCAN+rVV10 states of a free atom in the DFT code (1 atoms): 363 s on 8 vCPUs (AMD EPYC).", "r²SCAN+rVV10 single points for the adatom's vibrations in the DFT code, 2 runs (65 atoms): 24 to 26 s each on one H100.", "PBEsol relaxation of a bulk metal in the DFT code (1 atoms): 7 s on 8 vCPUs (AMD EPYC).", "PBEsol relaxation of a clean slab, 2 runs (64 atoms): 19 to 195 s each on 16 vCPUs (AMD EPYC).", "PBEsol single point of a clean slab, with the search for lower states, in the DFT code (64 atoms): 199 s on 16 vCPUs (AMD EPYC).", "PBEsol states of a free atom in the DFT code (1 atoms): 23 s on 8 vCPUs (AMD EPYC).", "PBEsol points that settle a minimum, and its search for lower states, in the DFT code (65 atoms): 23 s on one H100.", "PBEsol points that settle a saddle, and its search for lower states, in the DFT code (65 atoms): 27 s on one H100.", "RPBE relaxation of a bulk metal in the DFT code (1 atoms): 7 s on 8 vCPUs (AMD EPYC).", "RPBE relaxation of a clean slab, 2 runs (64 atoms): 21 to 323 s each on 16 vCPUs (AMD EPYC).", "RPBE single point of a clean slab, with the search for lower states, in the DFT code (64 atoms): 215 s on 16 vCPUs (AMD EPYC).", "RPBE states of a free atom in the DFT code (1 atoms): 55 s on 8 vCPUs (AMD EPYC).", "RPBE points that settle a minimum, and its search for lower states, in the DFT code (65 atoms): 25 s on one H100.", "RPBE points that settle a saddle, and its search for lower states, in the DFT code (65 atoms): 28 s on one H100."]}